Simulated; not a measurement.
{"formula": "AgSc5S8", "space_group": "F-43m", "property": "infrared spectrum", "method": {"name": "r²SCAN, from the harmonic vibrations at Γ and the Born charges", "program": "dft", "known_error": "In our tests of r²SCAN on 200 measured infrared and Raman lines of 41 crystals, half of the frequencies were within 1.6% and nine in ten within 7%, soft ones worst, but no intensity was compared with a measurement."}, "notes": ["By symmetry, the optical modes are 3A1 + 3E, seen in Raman spectra alone; 7T2, seen in both Raman and infrared spectra; and 3T1, seen in neither.", "Only a few kinds of bond are examined in naming a mode's motion, so it may also stretch others.", "The lines are at their harmonic, transverse frequencies. Stability away from Γ wasn't calculated. Intensities are areas, averaged over directions and for a mole of the formula as it's written. A relative one has the largest as 100, and is null where symmetry forbids the line. Only the main shares of the kinetic energy are given.", "The remaining notes are on the crystal's structure and ground state.", "r²SCAN puts Cu's and Ag's filled d levels too high, so such a compound's gap is typically 0.6 to 1.1 eV too narrow, and can close."], "values": {"infrared_active_lines": 7, "strongest_line_cm-1": 328, "its_intensity_km_per_mol": 3551, "total_intensity_km_per_mol": 8819, "highest_polar_longitudinal_frequency_cm-1": 401, "lines": [{"frequency_cm-1": 82, "symmetry": "T2", "relative_intensity": 0, "raman_active": true, "kinetic_energy": "Ag 73%, S 16%"}, {"frequency_cm-1": 91, "symmetry": "T1", "relative_intensity": null, "raman_active": false, "kinetic_energy": "Sc 59%, S 41%"}, {"frequency_cm-1": 134, "symmetry": "T2", "relative_intensity": 0, "raman_active": true, "kinetic_energy": "Sc 59%, S 38%"}, {"frequency_cm-1": 148, "symmetry": "E", "relative_intensity": null, "raman_active": true, "kinetic_energy": "Sc 78%, S 22%"}, {"frequency_cm-1": 190, "symmetry": "T1", "relative_intensity": null, "raman_active": false, "kinetic_energy": "S 97%"}, {"frequency_cm-1": 205, "symmetry": "E", "relative_intensity": null, "raman_active": true, "kinetic_energy": "S 100%"}, {"frequency_cm-1": 220, "symmetry": "T2", "relative_intensity": 78, "raman_active": true, "kinetic_energy": "S 68%, Sc 30%", "motion": "stretches Sc–S"}, {"frequency_cm-1": 237, "symmetry": "T2", "relative_intensity": 46, "raman_active": true, "kinetic_energy": "Sc 60%, S 37%"}, {"frequency_cm-1": 242, "symmetry": "T1", "relative_intensity": null, "raman_active": false, "kinetic_energy": "S 62%, Sc 38%", "motion": "stretches Sc–S"}, {"frequency_cm-1": 264, "symmetry": "E", "relative_intensity": null, "raman_active": true, "kinetic_energy": "S 78%, Sc 22%", "motion": "stretches Sc–S"}, {"frequency_cm-1": 286, "symmetry": "T2", "relative_intensity": 18, "raman_active": true, "kinetic_energy": "S 80%, Sc 19%"}, {"frequency_cm-1": 287, "symmetry": "A1", "relative_intensity": null, "raman_active": true, "kinetic_energy": "Sc 62%, S 38%"}, {"frequency_cm-1": 328, "symmetry": "T2", "relative_intensity": 100, "raman_active": true, "kinetic_energy": "S 62%, Sc 38%", "motion": "stretches Sc–S"}, {"frequency_cm-1": 353, "symmetry": "T2", "relative_intensity": 6, "raman_active": true, "kinetic_energy": "S 54%, Sc 45%", "motion": "stretches Sc–S"}, {"frequency_cm-1": 360, "symmetry": "A1", "relative_intensity": null, "raman_active": true, "kinetic_energy": "S 93%", "motion": "stretches Sc–S"}, {"frequency_cm-1": 374, "symmetry": "A1", "relative_intensity": null, "raman_active": true, "kinetic_energy": "S 69%, Sc 31%", "motion": "stretches Sc–S"}]}, "structure": {"cell": {"a": 10.731}, "sites": [["Ag", "4a", 0, 0, 0], ["Sc", "4c", 0.25, 0.25, 0.25], ["Sc", "16e", 0.6299, 0.6299, 0.6299], ["S", "16e", 0.3828, 0.3828, 0.3828], ["S", "16e", 0.8654, 0.8654, 0.8654]], "relaxed_in": "r²SCAN", "starting_structure": "a calculated one from the Alexandria database"}, "ground_state": {"method": "r²SCAN", "program": "dft", "energy_above_hull_meV_per_atom": 31, "magnetic_order": "none"}, "notes_on_the_results": {"notes": ["The Born charges, as means over directions and each element's atoms, are 1.04 for Ag, 3.64 for Sc and −2.40 for S. A line's dipole needn't follow from the mean Born charges, since their principal values run from 3.15 to 4.68 for Sc and from −3.33 to −1.97 for S. A flat surface's strongest phonon polariton, at which the permittivity is −1, lies at 390 cm⁻¹."]}, "run_times": {"this_property": ["r²SCAN DFPT Γ-point phonons, permittivity and Born charges with their ground state (14 atoms, 4×4×4 k-mesh, further k-points of its own for the field's response): 29 s on 16 vCPUs (AMD EPYC)."]}}